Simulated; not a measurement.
{"formula": "CaPdF5", "space_group": "C2/c", "property": "refractive index and optical absorption", "method": {"name": "r²SCAN by independent particles, moved to HSE06's gap, without excitons, local fields, phonons or spin–orbit coupling", "program": "dft", "known_error": "We have no test on magnets, and in our tests on 54 other crystals with direct gaps over 1.2 eV, it missed the refractive index measured below the gap by 3% on average."}, "notes": ["The onsets share the error of HSE06's gap. In our one test on a magnet of a 4d or 5d metal HSE06's gap was about 2 eV wider than the measured one, and in 44 magnetic insulators of 3d metals it missed by 0.7 eV on average.", "Coordinates of k are in the reciprocal axes of the conventional cell.", "The remaining notes are on the crystal's structure and ground state.", "r²SCAN can choose the wrong magnetic order, or give one to a crystal that really has none."], "caution": "Some of these results are doubtful; see the notes after them.", "structure": {"cell": {"a": 9.207, "b": 6.43, "c": 8.121, "beta": 116.32}, "sites": [["Ca", "4e", 0, 0.4574, 0.25], ["Pd", "4a", 0, 0, 0], ["F", "4e", 0, 0.0972, 0.25], ["F", "8f", 0.0082, 0.3055, 0.972], ["F", "8f", 0.2338, 0.0145, 0.6202]], "relaxed_in": "r²SCAN", "starting_structure": "a guess, made by putting other elements into another crystal's structure, and relaxing or resizing it with learned potentials"}, "values": {"refractive_index_at_long_wavelengths": 1.73, "electronic_permittivity": 3.01, "refractive_index_at_589_nm": 1.84, "refractive_index_at_589_nm_by_polarisation": {"perpendicular to the bc plane": 1.64, "along b": 1.66, "along c": 2.22}, "birefringence_at_long_wavelengths": 0.34, "birefringence_at_589_nm": 0.587, "abbe_number": 6.3, "onset_of_direct_absorption_at_1_per_μm_eV": 3.01, "onset_above_band_gap_eV": 0.25, "onset_of_direct_absorption_at_10_per_μm_eV": 3.23, "direct_absorption_at_589_nm_per_μm": 0, "efficiency_of_an_ideal_solar_cell_0.5_μm_thick_by_direct_absorption_percent": 4.1}, "ground_state": {"method": "r²SCAN", "program": "dft", "energy_above_hull_meV_per_atom": 23, "magnetic_order": "antiferromagnetic"}, "notes_on_the_results": {"notes": ["Every transition is moved up by 1.75 eV, which makes the least direct gap 3.00 eV, as in HSE06. The band gap in HSE06 is 2.76 eV, and without phonons nothing is absorbed between the two.", "The transition across r²SCAN's least direct gap, at a point near k = (0.8, 0, −0.52), is weak: its Kane energy 2|p|²/m is 0.02 eV, as a mean over polarisations. No transition at that point up to 3.0 eV higher has a mean Kane energy of 1 eV.", "Some polarisation reaches 1 per μm at 3.00 eV, and each has done so by 3.56 eV. But they don't all reach it at once until 5.99 eV.", "Up to 10 eV, the mean ε₂, smoothed, has peaks of 7.4 at 3.3 eV, 0.45 at 4.9 eV and 4.0 at 7.5 eV.", "The mean indices, the absorption, its onsets and the efficiency are from n and k averaged over the three principal polarisations, whose permittivities are the eigenvalues of the complex tensor. The electronic permittivity is the mean of those eigenvalues in the static limit, and so needn't be the mean index squared.", "Sunlight (AM1.5G) offers 3.5 mA/cm² above the band gap of 2.76 eV, of which a film 500 nm thick on a mirror, with no reflection at its front, absorbs 1.8 by direct transitions. With only the radiative loss of a perfect absorber with that gap, a film's efficiency would be 4.1%. That is as uncertain as the absorption near the edge.", "At photon energies where a polarisation has a negative ε₁ and an ε₂ under 0.05, it reflects light and hardly absorbs it, so its k counts as zero in the absorption, the onsets and the efficiency.", "The shift exceeds the gap that it corrects, so the strength of the absorption near the edge is uncertain. Where that absorption is strong, the index is uncertain too, even at long wavelengths. In a magnet one shift for all transitions is crude, and those within an ion's own shell, which colour many such crystals, are missing.", "The remaining notes are on the crystal's structure and ground state.", "Without a U, the gap in r²SCAN of a compound with moments on an open d shell can be several times too narrow."]}, "run_times": {"this_property": ["HSE06 single point with band energies (14 atoms, 45 k-points, bands at 8 k-points, spin-polarised): 60 s on 16 vCPUs (AMD EPYC).", "r²SCAN single point with independent-particle optics, 2 runs (14 atoms, 189 k-points, spin-polarised): 50 s (1 k-point for the optics, 39 empty bands) and 9.8 min (66 empty bands) on 16 vCPUs (AMD EPYC).", "Together these used 3.1 vCPU-hours."]}}